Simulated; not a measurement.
{"formula": "Ba6SrZr(BO3)6", "space_group": "R-3", "property": "point defect", "of": {"defect": "O vacancy", "site": ["O", "18f", 0.0092, 0.2575, 0.1995]}, "method": {"name": "r²SCAN supercell at one k-point, searched from several starting structures in PBEsol, corrected for its size, and set against HSE06's band edges", "program": "VASP 6.6.1, with our DFT code for the band edges and the permittivity, our DFT code for the search for higher spins, and pydefect 0.10.1 for the correction", "known_error": "Seven anion vacancies' levels were 0.6 eV from measured ones on average; formation energies were 0.5 eV off for Schottky and Frenkel pairs, nearly all in halides, and a like calculation of neutral oxygen vacancies was 0.8 eV off."}, "notes": ["Charges from +2 to −2 were calculated, in a supercell of 64 atoms whose images lie 9.9 Å apart. There, at one mean-value k-point, away from Γ, VASP relaxed twelve defect structures with PBEsol, and then, with r²SCAN, the best at each charge that the defect held. A relaxation stops, often at its first step in the second functional, once it is predicted to gain under 4 meV more in the first or 8 meV in the second, and that gain is counted. One that runs out of steps may have up to 50 meV left. The size correction (after Kumagai and Oba) uses a static permittivity of 11.6 to 12.1 by axis. Of three sites it is on the one that is lowest at a charge of +2, by 1.10 and 1.48 eV in PBEsol. Its other charges were started only there, and on another site its levels may differ.", "The remaining notes are on the crystal's structure and ground state.", "The gap in r²SCAN is typically 20 to 30% too narrow, by our tests."], "caution": "Some of these results are doubtful; see the notes after them.", "values": {"host_band_gap_eV": 5.88, "stable_charges": null, "transition_levels": [{"charges": "+2/0", "above_valence_band_eV": 3.71, "below_conduction_band_eV": 2.17}, {"charges": "0/-1", "above_valence_band_eV": 5.33, "below_conduction_band_eV": 0.55}], "formation_energy_with_fermi_level_at_valence_band_top_eV": {"+2": -5.42, "+1": -1.26, "0": 2.0, "-1": 7.33}, "formation_energy_with_fermi_level_in_mid_gap_eV": 0.45, "growth_for_these_energies": {"favours_the_defect": "most", "chemical_potentials_from_elements_at_0_K_eV": {"O": -4.59}, "in_equilibrium_with": ["solid ZrB₂ from the Materials Project", "solid Ba₃(BO₃)₂ from our own calculations", "solid BaZrO₃ from the Materials Project", "solid Ba₂Sr(BO₃)₂ from OQMD"]}, "opposite_growth": {"chemical_potentials_from_elements_at_0_K_eV": {"O": -1.1}, "in_equilibrium_with": ["O₂ gas at 1000 K and 1 bar"], "adds_to_formation_energy_eV": 3.49}, "unpaired_electrons": {"+2": 0, "0": 0, "-1": 1}, "capture_of_a_carrier": {"charge_before": 0, "captures": "hole", "zero_phonon_line_eV": 3.25, "relaxation_energy_eV": null, "mean_phonon_energy_meV": null, "huang_rhys_factor": null, "classical_barrier_to_nonradiative_capture_eV": null, "emission_peak_if_radiative_eV": null, "emission_width_at_300_K_eV": null}}, "structure": {"cell": {"a": 12.982, "c": 9.627}, "sites": [["Ba", "18f", 0.0371, 0.4678, 0.3092], ["Sr", "3a", 0, 0, 0], ["Zr", "3b", 0, 0, 0.5], ["B", "18f", 0.0596, 0.1925, 0.2433], ["O", "18f", 0.0092, 0.2575, 0.1995], ["O", "18f", 0.0377, 0.8692, 0.1605], ["O", "18f", 0.0423, 0.1517, 0.3822]], "relaxed_in": "r²SCAN", "starting_structure": "a calculated one from the Materials Cloud three-dimensional crystals database, as copied in the data set Massive Atomic Diversity"}, "ground_state": {"method": "r²SCAN", "program": "our DFT code", "energy_above_hull_meV_per_atom": 0, "magnetic_order": "none"}, "notes_on_the_results": {"notes": ["Aligned by the mean electrostatic potential, HSE06's valence-band top lies 0.82 eV below r²SCAN's, and its conduction-band bottom 0.39 eV above r²SCAN's, whose gap is 4.66 eV with the supercell's settings. Unless it is said below, a deep level stays put while those edges move, so its depth changes by that edge's shift.", "The level (+2/0) takes more than one electron at once (negative U), and there the charge +1 lies 0.45 eV higher.", "At a charge of +2, one B atom nearby moves 1.0 Å away from the site, and then has 3 O at 1.33 to 1.47 Å. At a charge of 0, its nearest B (at first 1.37 Å away) moves about 0.1 Å inwards. At a charge of −1, with one unpaired electron and 71% of the atoms' spin on one Zr, its nearest B (at first 1.37 Å away) moves about 0.1 Å inwards.", "Where a closed shell's last filled and first empty orbitals lay close in energy and were at least partly localised, our DFT code relaxed it in r²SCAN both without spin and as a triplet. For the charge of −2, where they lay 0.41 eV apart, the triplet was then relaxed in VASP too, and there it lies 0.01 eV lower than the closed shell once the spread carriers have moved with the band edges (0.40 eV lower before). So the spin at −2 is unsure in r²SCAN. No state with opposed spins and no net moment was sought.", "For the charge of −2 the higher spin is passed over only for how its spread carriers are counted. With the true, wider gap the defect might hold them otherwise than in r²SCAN, and that spin might then be the lower. So the energy at a charge of −2 turns on that, and isn't settled. That leaves the list of stable charges unsettled.", "At a charge of 0 the defect can capture a hole from the valence-band top, which frees 3.25 eV. The energy that the atoms then give to phonons is too sensitive to the small forces that were left on the initial structure, so it isn't given, and nor is what follows from it. Any error in HSE06's gap passes into these energies. This capture is at the level (+1/0), 3.25 eV above the valence-band top and 2.62 eV below the conduction-band bottom. That isn't among the levels above, since the state at a charge of +1 seems to miss being stable by 0.45 eV (which isn't settled) where it comes nearest. In that state, with one unpaired electron and 67% of the atoms' spin on four Ba and one O, its nearest B (at first 1.37 Å away) moves about 0.65 Å outwards. The hole is taken from its band's edge, though by this method it first traps itself in this crystal, by 0.92 eV, which would lower the zero-phonon line by as much.", "These numbers aren't settled, and are only for information. The charges that came out stable are +2, 0 and −1. With the Fermi level at the valence-band top, the formation energy came out at 13.25 eV at a charge of −2.", "O₂ is taken as no richer than at 1000 K and 1 bar, and all else is at 0 K. With the Fermi level less than 2.71 eV above the valence-band top its energy is below zero, so it would form until it had pushed the Fermi level back.", "By this method, the last electron at a charge of −1 is bound hardly more deeply, if at all, than one that traps itself in the perfect crystal, which gains 1.08 eV with its self-interaction avoided. So it may belong or pass to the host, and that charge may not be stable. Only the nearest neighbours are listed, so longer bonds may be left out. HSE06 often makes so wide a gap too narrow, by a few tenths of an eV or, in the widest, by over 2 eV, so levels may lie further from one edge or both than is given, and one just inside the true gap may be missed. The edges' error also passes into the formation energies of charged states, and of those with a shallow or localised carrier."]}, "run_times": {"this_property": ["Our DFT code, r²SCAN single point (32 atoms, 3×3×3 k-mesh): 8 s on 4 vCPUs (AMD EPYC).", "Our DFT code, HSE06 single point with band energies (32 atoms, 3×3×3 k-mesh, bands at 2 k-points): 2.4 min on 16 vCPUs (AMD EPYC).", "Our DFT code, r²SCAN single point with band energies (32 atoms, 54 k-points, bands at 4 k-points): 21 s on 4 vCPUs (Intel Xeon 6975P-C).", "Our DFT code, r²SCAN DFPT Γ-point phonons, permittivity and Born charges with their ground state (32 atoms, 3×3×3 k-mesh, further k-points of its own for the field's response): 65 s on 16 vCPUs (AMD EPYC).", "pydefect, finite-size charge corrections, 18 runs: 2 to 6 s each on 4 vCPUs, summing to 44 s.", "Our DFT code, r²SCAN relaxation of a supercell's atoms, to compare its spins, 2 runs (63 atoms, 1 k-point): 58 s (2 steps) and 15 min (spin-polarised, 9 steps) on 4 vCPUs (Intel Xeon).", "Its runs, timed or not, include those on the perfect crystal, and any on an element, but not those behind its hull of competing phases."]}}